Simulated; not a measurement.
{"formula": "BaNi2Rh", "space_group": "Pmmn", "property": "Bader charges", "method": {"name": "r²SCAN, with Bader's analysis of the density", "program": "our DFT code", "known_error": "In our tests on over 100 crystals, our DFT code's and VASP's mean charges of an element differed by 0.01 e in the median, and by about 0.3 e at most, in perchlorates, where our DFT code's match a calculation with all the electrons."}, "notes": ["A Bader charge is not an oxidation state: in a salt it's usually smaller, and in an alloy it also counts how the atoms share the space.", "Our own script averages the atoms' charges, and gives any maximum of the density on a bond between two like atoms of a non-metal or metalloid to those atoms.", "Electrons between the atoms, as in an electride, count as an atom's unless the density has a maximum there."], "caution": "The crystal's structure or ground state is in some doubt; see the notes after the results.", "values": {"mean_charges_e": {"Ba": 1.22, "Ni": -0.26, "Rh": -0.7}, "mean_basin_volumes_Å3": {"Ba": 28.1, "Ni": 15.8, "Rh": 23.0}}, "structure": {"origin_choice": 2, "cell": {"a": 4.2, "b": 6.913, "c": 5.701}, "sites": [["Ba", "2a", 0.25, 0.25, 0.0981], ["Ni", "4e", 0.25, 0.0698, 0.5761], ["Rh", "2b", 0.25, 0.75, 0.4143]], "relaxed_in": "r²SCAN", "starting_structure": "a calculated one from the Alexandria database"}, "ground_state": {"method": "r²SCAN", "program": "our DFT code", "energy_above_hull_meV_per_atom": 58, "magnetic_order": "none", "kind_of_order_is_decided_in_this_method": false}, "notes_on_the_results": {"notes": ["The remaining notes are on the crystal's structure and ground state.", "Another structure of this formula, one from Alexandria in space group R-3m, lies 12 meV per atom below the crystal.", "The magnetic order is undecided, since the lowest states are too close to rank with confidence."]}, "run_times": {"this_property": ["Our DFT code, r²SCAN single point with Bader charges (8 atoms, 480 k-points): 25 s on 4 vCPUs (AMD EPYC)."]}}